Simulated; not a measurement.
{"formula": "SrBi2Cu2O4Te2", "space_group": "I4/mmm", "property": "optical response and colour of a metal", "method": {"name": "r²SCAN+rVV10", "program": "dft", "known_error": "In our tests on 21 metals, its reflectance near 633 nm missed the measured one by 4 percentage points in the median, but by 19 to 28 in copper, TiN and AuAl₂, and in an earlier test by 38 in VN."}, "notes": ["The spectrum is that of independent particles, without local fields or spin–orbit coupling. The free electrons' damping isn't calculated, but taken as 0.1 eV. The transitions between bands are smeared by 0.1 eV, and their lifetimes, which would smooth peaks and dips, are left out.", "A reflectance is a flat surface's at normal incidence, and the colour is that of its mirror reflection in daylight. They and ε are means over polarisations. The film is free-standing and has that mean ε, and the sunlight is AM1.5G. The sphere is far smaller than the wavelength, and a value for a range is a mean over photon energy. The dip is the lowest clear local minimum from 390 to 750 nm, and its place is only rough.", "Local fields would change ε most for light polarised perpendicular to its layers.", "The lowest plasmon is taken as the first energy at which ε₁ rises through zero with an ε₂ under 2, or under 5 if that zero is sharp. The strongest peak of energy loss can lie far higher."], "values": {"unscreened_plasma_energy_of_free_electrons_eV": 2.74, "least_unscreened_plasma_energy_over_polarisations_eV": 0.84, "polarisation_of_plasmon_and_onset": "across c", "lowest_plasmon_eV": 1.74, "interband_onset_eV": null, "width_of_clear_window_above_plasmon_eV": 0.0, "reflectance_percent": {"450 nm": 20, "550 nm": 13, "633 nm": 9, "650 nm": 8}, "permittivity_at_633_nm": {"ε1": 2.8, "ε2": 1.5}, "dip_in_reflectance": {"wavelength_nm": 610, "reflectance_percent": 8}, "interband_ε2": {"0.5 eV": 7.4, "0.75 eV": 24, "1 eV": 11, "1.25 eV": 3.5, "1.5 eV": 2.3, "2 eV": 1.3, "3 eV": 2.3, "5 eV": 9.0}, "colour_CIELAB": {"L*": 42, "a*": -3, "b*": -18, "C*": 18}, "sunlight_absorbed_by_an_opaque_piece_percent": 67, "daylight_through_a_10_nm_film_percent": 89, "width_of_hyperbolic_range_eV": 0.23, "absorption_of_a_small_sphere_in_water_um2_per_um3": {"400 to 700 nm": 4.4, "700 to 1350 nm": 21}, "mean_interband_ε2_from_800_to_2500_nm": 10}, "structure": {"cell": {"a": 3.905, "c": 28.198}, "sites": [["Sr", "2a", 0, 0, 0], ["Bi", "4e", 0, 0, 0.4077], ["Cu", "4d", 0, 0.5, 0.25], ["O", "8g", 0, 0.5, 0.0579], ["Te", "4e", 0, 0, 0.1895]], "relaxed_in": "r²SCAN+rVV10", "starting_structure": "a calculated one from the Alexandria database"}, "ground_state": {"method": "r²SCAN+rVV10", "program": "dft", "energy_above_hull_meV_per_atom": 77, "magnetic_order": "none"}, "notes_on_the_results": {"notes": ["The free electrons' plasma energy is 2.74 eV (3.3 across c and 0.8 along c). The plasmon is given for light polarised across c, where the crystal conducts best. With the transitions between bands, the lowest plasmon lies at 1.74 eV, where that polarisation's ε₁ rises through zero and ε₂, with the free electrons' part, is 1.3. By axis, the lowest plasmons are: 1.74 eV across c and none under 8 eV (a zero at 0.17 eV is too damped) along c.", "Up to 8 eV, the mean ε₂ of the transitions between bands has local peaks of 24 at 0.8 eV, 9.4 at 5.1 eV and 6.3 at 6.8 eV. For light polarised across c, the ε₂ of the transitions between bands is already over 1 at 0.3 eV, the lowest energy that is looked at, so no onset is given. But it falls under 1 higher up. Counting only energies below 5 eV, it stays there longest from 1.79 eV, and that stretch ends at 2.50 eV. It is over 1 at the plasmon, so no clear window, in which it would stay under 1, opens there.", "At 633 nm, by axis, ε is 1.8 + 0.78i across c and 4.7 + 2.9i along c. Depending on the polarisation, it reflects 4% across c and 18% along c, a contrast of 14 points.", "Between 0.5 and 5 eV, a small sphere of it in water absorbs with its most prominent peak at 1.50 eV, where its cross-section for each volume is 47 μm² per μm³ and ε is −2.9 + 2.2i for the polarisation that absorbs most. The sphere's plasmon needs ε₁ near −3.5 and a small ε₂.", "From 1.35 eV to 1.58 eV the crystal is hyperbolic: ε₁ is negative for one polarisation and positive for another, and in both larger in size than ε₂. The loss matters least at 1.55 eV, where ε is −2.2 + 1.9i across c and 3.3 + 2.8i along c. Its lower end is set by the positive ε₁, and just beyond it ε is 3.1 + 3.1i along c. Its upper end is set by the negative ε₁, and just beyond it ε is −1.6 + 1.7i across c. The next widest such range is from 0.31 to 0.51 eV."]}, "run_times": {"this_property": ["r²SCAN+rVV10 single point with independent-particle optics (11 atoms, 256 k-points, 128-point k-mesh for the optics, 136 bands, k·p interpolation between the k-points): 85 s on 4 vCPUs (AMD EPYC)."]}}